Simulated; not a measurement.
{"formula": "Y3VO6", "space_group": "Cmc2_1", "property": "lattice thermal conductivity", "of": {"temperature_K": 600}, "method": {"name": "the phonons' Boltzmann equation with three-phonon, four-phonon and isotope scattering but none by spins, and wave-like tunnelling between branches, on forces from r²SCAN+U", "program": "The DFT code, phono3py 4.13 and FourPhonon 1.3, with our own scripts for the force constants", "known_error": "In our test of r²SCAN near 300 K on 7 crystals with such strongly damped phonons, it was typically a factor of 1.4 from the measured value, and mostly too low. None of those was a metal or a magnet, or held hydrogen."}, "notes": ["The crystal is taken as perfectly ordered, and any mixing of its elements on one kind of site, as in a solid solution, would usually lower the conductivity, and greatly if their masses differ widely.", "The conductivity is a mean over directions, for the perfect lattice as it is at 0 K, whether or not that survives to this temperature.", "The force constants were fitted to the forces in 36 randomly displaced supercells, with Born charges found by perturbation theory with PBEsol+U, on the crystal as relaxed in that, with a U of 2.4 eV on V.", "The forces are those of the antiferromagnetic state that was calculated, at 0 K. Heat that the spins carry is left out, and so is their scattering of phonons. That scattering would lower the lattice's part, above all where the spins are disordered. In our test at 300 K, MnF₂, MnO and MnTe, and NiO and Fe₂O₃ with a U, came out at 0.7 to 1.4 times their measured conductivities, but Cr₂O₃ at 3.4 times.", "The strongest bonds set the cubic forces' share, which says little of a loosely held atom.", "The carriers' medians are weighted by the heat that each mode carries, and that of the free path needn't be the product of the other two. These medians follow whichever modes still carry the heat, so more scattering can raise them.", "Branches are counted from the lowest at each wavevector.", "The phonons' mesh has 450 wavevectors, and a listed mode's share of the heat is that of all its equivalent wavevectors together. The modes nearest Γ also stand for the longer waves that the mesh misses, so their shares, and those of the lowest frequencies, depend on the mesh.", "Tunnelling between branches is in the conductivity, and is left out of the shares of the heat and of the medians.", "An element's sites are numbered in the order in which the structure lists them.", "The heat capacity and the diffusivity too are the vibrations' alone.", "Wavevectors q are in the reciprocal axes of the conventional cell. After ≡ comes the shortest equivalent one.", "The remaining notes are on the crystal's structure and ground state.", "In our tests on oxides, the gap in r²SCAN with a U missed measured ones by 0.5 eV on average, and was about as often too wide as too narrow.", "r²SCAN+U can choose the wrong magnetic order, or give one to a crystal that really has none."], "caution": "Some of these results are doubtful; see the notes after them.", "values": {"conductivity_W_per_m_K": 2.6, "conductivity_by_axis_W_per_m_K": {"a": 2.5, "b": 2.3, "c": 3.0}, "isotopically_pure_conductivity_W_per_m_K": 2.6, "conductivity_in_100_nm_grains_W_per_m_K": 2.2, "conductivity_by_axis_within_one_100_nm_grain_W_per_m_K": {"a": 2.0, "b": 1.9, "c": 2.6}, "frequency_below_which_heat_is_carried_in_100_nm_grains_cm-1": {"50%": 70, "90%": 253}, "percent_of_heat_by_the_lowest_three_branches_in_100_nm_grains": 68, "lattice_thermal_diffusivity_mm2_per_s": 0.88, "isochoric_heat_capacity_MJ_per_m3_K": 2.95, "heat_carriers": {"median_free_path_nm": 16, "median_speed_km_per_s": 3.2, "median_lifetime_ps": 4.5, "percent_of_heat_capacity_that_carries_half_the_heat": 0.49}, "frequency_below_which_heat_is_carried_cm-1": {"50%": 59, "90%": 206}, "percent_of_heat_by_frequency_cm-1": {"0 to 50": 36, "50 to 100": 40, "100 to 150": 9, "150 to 200": 5, "200 to 250": 2, "250 to 300": 1, "300 to 350": 1, "350 to 400": 2, "over 400": 4}, "percent_of_heat_by_branch": {"1": 23, "2": 32, "3": 19, "4": 4, "5": 1, "6": 1, "7 to 60": 19}, "modes_that_carry_the_most_heat": [{"branch": 3, "at": "q = (1/5, 0, 0)", "equivalent_wavevectors": 2, "frequency_cm-1": 51, "speed_km_per_s": 6.5, "lifetime_ps": 14, "percent_of_heat": 4.7}, {"branch": 2, "at": "q = (0, 1/5, 1/9)", "equivalent_wavevectors": 4, "frequency_cm-1": 40, "speed_km_per_s": 4.3, "lifetime_ps": 18, "percent_of_heat": 3.8}, {"branch": 2, "at": "q = (1/5, 1/5, 0)", "equivalent_wavevectors": 4, "frequency_cm-1": 37, "speed_km_per_s": 3.8, "lifetime_ps": 19, "percent_of_heat": 3.4}, {"branch": 3, "at": "q = (0, 1/5, 0)", "equivalent_wavevectors": 2, "frequency_cm-1": 44, "speed_km_per_s": 7.0, "lifetime_ps": 10, "percent_of_heat": 3.0}, {"branch": 2, "at": "q = (1/5, 0, 0)", "equivalent_wavevectors": 2, "frequency_cm-1": 25, "speed_km_per_s": 3.4, "lifetime_ps": 30, "percent_of_heat": 2.6}, {"branch": 2, "at": "q = (1/5, 1/5, 1/9)", "equivalent_wavevectors": 8, "frequency_cm-1": 45, "speed_km_per_s": 3.8, "lifetime_ps": 8.7, "percent_of_heat": 2.6}, {"branch": 1, "at": "q = (1/5, 1/5, 1/9)", "equivalent_wavevectors": 8, "frequency_cm-1": 43, "speed_km_per_s": 3.4, "lifetime_ps": 9.2, "percent_of_heat": 2.4}, {"branch": 1, "at": "q = (0, 0, 1/9)", "equivalent_wavevectors": 2, "frequency_cm-1": 23, "speed_km_per_s": 3.3, "lifetime_ps": 30, "percent_of_heat": 2.3}], "heat_capacity_weighted_anharmonic_linewidth_percent_of_frequency": 5.0, "cubic_forces_at_classical_thermal_displacements_percent_of_harmonic": 21, "four_phonon_percent_of_heat_carrying_phonons_scattering": 9, "tunnelling_percent_of_conductivity": 28}, "structure": {"cell": {"a": 8.929, "b": 10.786, "c": 5.478}, "sites": [["Y", "4a", 0, 0.1038, 0], ["Y", "8b", 0.2032, 0.3857, 0.0537], ["V", "4a", 0, 0.3463, 0.5611], ["O", "4a", 0, 0.2763, 0.2444], ["O", "4a", 0, 0.4901, 0.8802], ["O", "8b", 0.149, 0.2539, 0.7442], ["O", "8b", 0.1588, 0.0138, 0.2773]], "relaxed_in": "r²SCAN+U (U = 1 eV on V)", "starting_structure": "a calculated one from the Alexandria database"}, "ground_state": {"method": "r²SCAN+U", "program": "dft", "energy_above_hull_meV_per_atom": 82, "magnetic_order": "antiferromagnetic"}, "notes_on_the_results": {"notes": ["The conductivity would be 8% higher without four-phonon scattering, and unchanged in the relaxation-time approximation.", "Our own correction for the longest sound waves, which phono3py's mesh samples poorly, gives 12% of the conductivity.", "The grains' walls are taken to scatter every phonon. The conductivity in grains includes 0.73 W/(m K) of tunnelling, which was calculated again with the walls' scattering added to the modes' widths. The values by axis within one grain include tunnelling.", "Tunnelling isn't calculated again for the mean values without four-phonon scattering and with one isotope of each element, but is held at 0.72 W/(m K).", "By the fitted force constants, the lowest optical mode at Γ is 98 cm⁻¹, with 77% of its kinetic energy on Y (71% on Y2) and 13% on O; and the lowest mode of the waves that double the cell, at the zone-boundary point q = (1, 0, 0) ≡ (0, 1, 0), is 58 cm⁻¹, with 75% of its kinetic energy on Y (75% on Y2) and 21% on O. A mode can be low because its atoms are heavy, so these shares needn't show which atom is held most loosely.", "At 600 K its phonons are strongly damped. Heat then also shifts their frequencies, which is left out, and can change the value by a third or more.", "A separate calculation of its harmonic spectrum, by frozen waves, found no imaginary mode at its own wavevectors.", "The remaining notes are on the crystal's structure and ground state.", "Another structure of this formula, one from Alexandria in space group R-3, lies 60 meV per atom below the crystal."]}, "run_times": {"this_property": ["Drawing of randomly displaced supercells: 2 s on 4 vCPUs (AMD EPYC).", "r²SCAN+U single point, 40 runs (spin-polarised): from 1.7 min (160 atoms, 4 k-points) to 10 min (200 atoms, 9 k-points) on 16 vCPUs (Intel Xeon), summing to 2.5 h.", "PBEsol+U single point, 2 runs (40 atoms, 24 k-points, spin-polarised): 37 to 49 s each on 4 vCPUs (Intel Xeon).", "PBEsol+U single point (40 atoms, 90 k-points, spin-polarised): 36 s on 16 vCPUs (Intel Xeon).", "PBEsol+U search for the lowest filling of the orbitals (40 atoms, 4 k-points, spin-polarised, light settings): 2.5 min on 4 vCPUs (Intel Xeon).", "PBEsol+U relaxation (40 atoms, 24 k-points, spin-polarised, 8 steps): 34 s on 16 vCPUs (Intel Xeon).", "PBEsol+U single point with band energies, 2 runs (40 atoms, 90 k-points, spin-polarised): 57 s (bands at 16 k-points) and 86 s (bands at 59 k-points) on 16 vCPUs (Intel Xeon).", "PBEsol+U DFPT permittivity and Born charges with their ground state (40 atoms, 45 k-points, further k-points of its own for the field's response, spin-polarised): 2.5 min on 16 vCPUs (Intel Xeon).", "phono3py and FourPhonon, phonon Boltzmann transport with three-phonon scattering and randomly sampled four-phonon processes, after a fit of force constants to given forces (20 atoms, 450 three-phonon q-points): 6.1 min on 16 vCPUs (Intel Xeon).", "Together these used 44 vCPU-hours."]}}